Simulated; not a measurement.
{"formula": "Ca4IrGe", "space_group": "C2/c", "property": "magnetic ground state among collinear orders", "method": {"name": "r²SCAN", "program": "dft", "known_error": "On metals with no moment on V to Ni or in an f shell in our tests, it told rightly whether a magnet has a net moment or is an antiferromagnet in 4 of 7, gave moments to 7 of 18 that have no magnetic order, and made weak magnets' moments several times too large. Its competing phases and elements may have used any of our builds. Put on one zero, their energies agreed within 0.13 meV per atom in nine of ten, but about one magnetic run in fifty ended in another state."}, "notes": ["The values with spin–orbit coupling rest on a further run, with no atom moved and the spins started along c. All the others leave it out."], "caution": "Some of these results are doubtful; see the notes after them.", "structure": {"cell": {"a": 9.158, "b": 13.527, "c": 6.304, "beta": 120.68}, "sites": [["Ca", "8f", 0.1209, 0.1728, 0.0823], ["Ca", "8f", 0.2068, 0.4416, 0.2826], ["Ir", "4e", 0, 0.0028, 0.25], ["Ge", "4e", 0, 0.6373, 0.25]], "relaxed_in": "r²SCAN", "starting_structure": "a calculated one from the Alexandria database"}, "values": {"magnetic_order": "ferromagnetic", "kind_of_order_is_decided_in_this_method": false, "net_moment_μB_per_formula_unit": 0.35, "magnetisation_T": 0.024, "spin_polarisation_at_fermi_level_percent": -14, "with_spin_orbit": {"net_spin_moment_μB_per_formula_unit": 0.31}, "without_it_on_the_same_k_points": {"net_spin_moment_μB_per_formula_unit": 0.36}, "list_of_orders": [{"order": "parallel spins", "energy_meV_per_magnetic_atom": 0}, {"order": "no moments", "energy_meV_per_magnetic_atom": 9.1}]}, "ground_state": {"method": "r²SCAN", "program": "dft", "energy_above_hull_meV_per_atom": 48}, "notes_on_the_results": {"notes": ["By their coarse meshes of k-points, the list's energies can be several meV off.", "The polarisation is averaged over about 0.1 eV, and is negative since it favours the minority spin.", "The magnetic order is undecided, since no order with opposed spins was tried. The values are for parallel spins. The moment lies between the atoms. DFT often gives a metal weak moments that the real one lacks, so this one's may not be real.", "This is the lowest state found from two collinear starts. The list's distances and energies, per Ir, are from rougher runs with fewer k-points, on the structure relaxed from parallel spins. With the full k-points, and relaxed only where that promised a gain, the best other state lies 8.5 meV per Ir higher. Most of the moment lies outside the spheres of the atoms that count as magnetic, so these energies aren't couplings between those atoms' spins."]}}